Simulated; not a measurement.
{"material": "amorphous SiO₂/largely crystalline HfO₂ with an oxide layer of 75% Ta and 25% B", "family": "dipole layers between amorphous silica and largely crystalline hafnia", "design": {"dopant": "Ta", "codopant": "B", "share": 25}, "added_cations_1e14_per_cm2": {"B": 1.81, "Ta": 5.44}, "method": "Learned potentials made this structure. NEP89 quenched the two films, and PET-MAD relaxed them, and then, with every mass set to 25 u, melted the middle of the stack at 5000 K, held it at 3200 K for 4.5 ps, cooled it to 1400 K in 9 ps and then to 100 K, and relaxed it. r²SCAN at 500 eV (PAW, Γ point, dipole correction) then relaxed it for up to 12 steps, towards 0.12 eV/Å. Atoms tagged 0 stayed where the potentials put them, and those tagged 2 moved as one body. The undoped stacks' and crystalline oxides' values were calculated beforehand in the DFT code, with the same PAW files. A threshold shift is the vacuum step of a blank, which is the same stack with a layer of HfO₂, less this stack's.", "check_against_measurements": "This method missed its check: for six elements, differences between mean shifts were 0.32 V off, where 0.25 was allowed and predicting no change gives 0.44. That supports a large change's direction, and not its size. The other quantities are unchecked.", "limits": "There is no silicon channel, gate metal or fixed charge, and the layer was put at the interface by hand. The potentials have no explicit long-range electrostatics. PET-MAD's energies favour large dipoles more than r²SCAN's do, so it probably exaggerates differences between layers. The slab's free faces can set its gap. The melt's height is fixed by an assumed volume for each oxide, which the added thickness mostly repeats.", "note": "This is one small glass. Its step scatters from glass to glass by 0.6 to 1.2 V, depending on the layer, so only the mean of many is a prediction. A state's shares are as the DFT code divides it among the atoms, and another division would give other shares.", "zero_of_the_shifts": "The blank only adds HfO₂ to HfO₂, which should shift nothing, yet its vacuum step lies 0.26 ± 0.05 V from that of the stack with no layer, for an unknown cause. So the zero of these shifts is unsure by about that much, and those from the blank were mostly more negative than the measured ones. This layer's mean shift is negative from the blank and positive from the stack with no layer, so the calculation doesn't show which way it moves a threshold.", "threshold_shift_of_all_cells_V": {"mean": -0.189, "standard_error": 0.071, "cells": 127, "mean_from_the_stack_with_no_layer": 0.075}, "r2SCAN": {"vacuum_step_hafnia_less_silica_eV": -1.381, "slab_gap_eV": 4.074, "highest_filled_state_shares": {"O": 0.95, "Si": 0.0, "Hf": 0.05, "Ta": 0.0, "B": 0.0}, "lowest_empty_state_shares": {"O": 0.34, "Si": 0.01, "Hf": 0.03, "Ta": 0.62, "B": 0.0}, "threshold_shift_V": -0.525, "largest_force_left_eV_per_angstrom": 0.044, "dopants": {"B": {"effective_coordination_number": 2.99, "oxygen_bond_angstrom": 1.372, "share_of_its_oxygens_on_Si": 0.5, "share_of_its_oxygens_on_Hf": 0.0}, "Ta": {"effective_coordination_number": 4.63, "oxygen_bond_angstrom": 1.912, "share_of_its_oxygens_on_Si": 0.29, "share_of_its_oxygens_on_Hf": 0.38}}, "Si_O_Si_bridges": 43, "oxygens_on_one_Si": 10, "O_O_bonds": 0}, "structure_from_the_learned_potentials": {"cell_angstrom": [10.5, 10.5, 30.0], "elements": "O O O O O Si O Si O O O O Si O Si O Si O Si O O O O Si O Si Si Si O Si O O O Si O Si Si O Si Si O O Si O O Si O Si O O O O O O O Si Si O O O O Si O O O O O O Si O O Si O Hf O O O O Hf Hf O O Hf O O Hf O O Hf O Hf O O O O O Hf O Hf O O O O O O O Hf O O O Hf Hf Hf O O Hf O Hf Hf O O O Hf Hf Hf O O O O O O Hf Hf Hf O O Hf O O O O O O Hf O O O Ta O Ta O O O Ta O O O O B Ta Ta O B O O O Ta O O O", "tags": "00010111010101100110000000010110111000000010110111001100010111111011110112222121121122112121222212112222122121122112121222111122211211121111121211111111111111111111111111", "positions_angstrom": [[1.98, 3.914, 8.161], [7.871, 2.614, 8.279], [5.545, 5.747, 6.783], [5.558, 7.943, 10.802], [4.013, 0.08, 6.203], [9.953, 4.247, 13.764], [3.596, 5.039, 10.612], [8.456, 5.608, 11.593], [9.98, 6.447, 5.401], [7.308, 2.566, 12.932], [4.756, 4.007, 8.55], [4.604, 9.907, 13.153], [0.583, 4.335, 8.89], [7.241, 9.461, 10.196], [3.169, 9.977, 12.393], [0.914, 9.46, 9.14], [7.845, 2.907, 6.664], [0.8, 4.5, 14.615], [2.016, 0.036, 9.728], [8.814, 4.104, 6.142], [8.344, 1.584, 5.828], [6.611, 7.559, 8.46], [1.002, 4.284, 5.747], [5.262, 9.753, 6.819], [1.362, 9.98, 6.626], [8.335, 0.04, 6.351], [10.143, 5.045, 6.241], [8.722, 1.942, 12.307], [5.351, 8.254, 6.195], [5.228, 4.448, 15.2], [9.921, 2.916, 12.797], [2.798, 0.661, 8.454], [9.678, 5.452, 12.676], [7.07, 8.344, 11.43], [1.32, 1.264, 10.572], [9.176, 7.733, 6.039], [5.084, 4.227, 6.981], [10.095, 8.07, 7.336], [2.203, 3.553, 6.573], [0.196, 9.522, 7.692], [6.27, 3.27, 6.413], [4.989, 9.603, 8.406], [2.361, 2.119, 11.515], [9.394, 0.018, 7.606], [8.505, 1.904, 10.722], [4.438, 3.751, 10.104], [2.123, 1.965, 6.268], [2.144, 5.088, 11.324], [9.091, 0.477, 12.898], [2.687, 1.038, 12.702], [6.756, 10.362, 6.69], [8.835, 9.25, 5.422], [2.263, 8.744, 12.918], [7.004, 8.878, 12.944], [10.26, 2.956, 9.063], [2.582, 0.539, 6.855], [6.294, 7.138, 6.912], [3.092, 9.858, 10.755], [7.734, 7.048, 6.232], [4.712, 9.672, 15.886], [8.554, 4.537, 10.319], [6.322, 3.831, 12.477], [5.196, 4.069, 13.599], [8.205, 7.166, 11.227], [1.954, 3.61, 12.058], [10.331, 5.324, 7.844], [6.826, 5.358, 18.919], [0.942, 5.155, 10.23], [8.727, 3.038, 9.597], [3.616, 2.409, 10.506], [3.7, 4.014, 6.164], [5.978, 8.727, 9.395], [1.489, 5.982, 17.122], [1.734, 7.374, 23.071], [5.232, 0.691, 24.599], [10.484, 1.004, 22.773], [5.231, 3.498, 24.537], [3.574, 2.434, 18.942], [8.735, 2.124, 23.066], [5.238, 1.135, 19.354], [7.37, 7.857, 18.724], [1.732, 0.691, 24.594], [3.451, 3.784, 20.506], [6.883, 0.0, 18.855], [5.236, 8.751, 24.545], [5.235, 7.375, 23.076], [0.014, 2.132, 19.104], [1.585, 10.146, 20.199], [3.485, 10.039, 24.171], [1.682, 4.865, 20.723], [10.486, 10.041, 24.169], [8.6, 6.321, 17.087], [3.484, 1.005, 22.779], [8.735, 5.938, 24.596], [5.23, 5.937, 24.599], [6.988, 8.783, 22.594], [1.907, 1.296, 19.011], [10.484, 6.257, 22.777], [8.573, 1.261, 19.027], [5.204, 7.673, 20.788], [1.733, 5.937, 24.592], [3.484, 6.258, 22.776], [1.73, 3.498, 24.532], [6.984, 6.259, 22.784], [5.187, 4.89, 20.829], [3.478, 3.527, 22.582], [10.482, 4.787, 24.161], [5.2, 10.143, 20.721], [10.484, 8.778, 22.591], [8.686, 4.879, 20.674], [10.438, 3.67, 20.46], [3.48, 4.788, 24.163], [5.233, 2.123, 23.07], [8.666, 2.364, 20.872], [3.46, 5.233, 18.979], [6.985, 10.041, 24.175], [5.162, 2.356, 20.986], [1.733, 2.123, 23.063], [7.063, 9.063, 20.335], [1.737, 8.749, 24.54], [8.733, 3.499, 24.535], [10.479, 3.529, 22.578], [1.602, 6.246, 19.203], [5.095, 6.316, 19.318], [10.458, 8.906, 20.514], [8.868, 10.156, 20.396], [6.982, 3.532, 22.584], [6.984, 1.008, 22.785], [8.736, 8.75, 24.548], [10.437, 5.037, 18.949], [3.155, 7.797, 18.822], [6.982, 4.788, 24.168], [6.936, 3.847, 20.498], [3.415, 9.067, 20.412], [8.694, 7.631, 20.929], [8.739, 0.692, 24.596], [8.8, 6.313, 19.177], [1.82, 2.35, 20.883], [5.225, 7.495, 17.587], [10.486, 7.61, 19.028], [9.718, 10.361, 17.743], [3.493, 8.781, 22.589], [1.771, 7.648, 20.947], [8.735, 7.377, 23.076], [5.801, 3.577, 10.976], [0.065, 9.863, 14.505], [1.75, 9.174, 16.747], [3.589, 8.58, 16.952], [6.091, 3.226, 15.857], [6.037, 9.698, 14.435], [7.149, 5.201, 12.452], [2.135, 6.432, 12.2], [6.806, 2.476, 19.063], [7.815, 2.434, 15.528], [9.521, 1.26, 15.134], [8.4, 2.255, 17.192], [6.068, 5.781, 15.641], [3.65, 4.602, 15.556], [9.721, 0.34, 14.11], [6.968, 7.074, 16.746], [2.073, 5.724, 15.456], [8.731, 3.958, 14.834], [1.89, 7.445, 13.119], [3.653, 10.346, 18.656], [1.347, 7.079, 14.305], [3.402, 7.253, 15.729], [0.423, 10.476, 16.374], [7.102, 8.484, 15.554], [6.866, 0.766, 14.854], [1.508, 1.333, 16.978]]}, "structure_after_r2SCAN": {"cell_angstrom": [10.5, 10.5, 30.0], "elements": "O O O O O Si O Si O O O O Si O Si O Si O Si O O O O Si O Si Si Si O Si O O O Si O Si Si O Si Si O O Si O O Si O Si O O O O O O O Si Si O O O O Si O O O O O O Si O O Si O Hf O O O O Hf Hf O O Hf O O Hf O O Hf O Hf O O O O O Hf O Hf O O O O O O O Hf O O O Hf Hf Hf O O Hf O Hf Hf O O O Hf Hf Hf O O O O O O Hf Hf Hf O O Hf O O O O O O Hf O O O Ta O Ta O O O Ta O O O O B Ta Ta O B O O O Ta O O O", "tags": "00010111010101100110000000010110111000000010110111001100010111111011110112222121121122112121222212112222122121122112121222111122211211121111121211111111111111111111111111", "positions_angstrom": [[1.98, 3.914, 8.161], [7.871, 2.614, 8.279], [5.545, 5.747, 6.783], [5.405, 7.823, 10.737], [4.013, 0.08, 6.203], [9.733, 3.937, 13.713], [3.592, 4.926, 10.652], [8.289, 5.435, 11.634], [9.98, 6.447, 5.401], [7.141, 2.282, 12.857], [4.756, 4.007, 8.55], [4.305, 9.663, 13.197], [0.583, 4.335, 8.89], [7.134, 9.354, 10.325], [2.91, 9.845, 12.41], [0.914, 9.46, 9.14], [7.845, 2.907, 6.664], [0.592, 4.151, 14.529], [1.996, 0.028, 9.717], [8.814, 4.104, 6.142], [8.344, 1.584, 5.828], [6.611, 7.559, 8.46], [1.002, 4.284, 5.747], [5.262, 9.753, 6.819], [1.362, 9.98, 6.626], [8.335, 0.04, 6.351], [10.143, 5.045, 6.241], [8.556, 1.683, 12.202], [5.351, 8.254, 6.195], [4.919, 4.172, 14.98], [9.759, 2.617, 12.744], [2.798, 0.661, 8.454], [9.504, 5.198, 12.693], [6.869, 8.175, 11.483], [1.26, 1.234, 10.542], [9.176, 7.733, 6.039], [5.084, 4.227, 6.981], [10.095, 8.07, 7.336], [2.203, 3.553, 6.573], [0.196, 9.522, 7.692], [6.27, 3.27, 6.413], [4.989, 9.603, 8.406], [2.28, 2.051, 11.529], [9.394, 0.018, 7.606], [8.442, 1.78, 10.618], [4.395, 3.645, 10.074], [2.123, 1.965, 6.268], [2.129, 5.01, 11.335], [8.825, 0.17, 12.702], [2.52, 0.934, 12.711], [6.756, 10.362, 6.69], [8.835, 9.25, 5.422], [1.926, 8.65, 12.915], [6.71, 8.629, 13.013], [10.26, 2.956, 9.063], [2.582, 0.539, 6.855], [6.294, 7.138, 6.912], [2.982, 9.776, 10.775], [7.734, 7.048, 6.232], [4.344, 9.326, 15.929], [8.474, 4.452, 10.317], [6.186, 3.563, 12.389], [4.944, 3.745, 13.392], [7.998, 6.992, 11.316], [1.868, 3.539, 12.054], [10.331, 5.324, 7.844], [6.286, 4.837, 18.794], [0.94, 5.14, 10.236], [8.722, 2.986, 9.59], [3.55, 2.329, 10.527], [3.7, 4.014, 6.164], [5.921, 8.681, 9.409], [1.13, 5.63, 16.955], [1.156, 6.821, 22.903], [4.653, 0.138, 24.43], [9.905, 0.451, 22.604], [4.652, 2.945, 24.368], [3.003, 1.877, 18.789], [8.156, 1.57, 22.898], [4.682, 0.599, 19.193], [6.873, 7.36, 18.589], [1.153, 0.138, 24.426], [2.887, 3.239, 20.341], [6.333, -0.539, 18.722], [4.657, 8.198, 24.376], [4.656, 6.822, 22.907], [-0.539, 1.584, 18.978], [1.038, 9.594, 20.027], [2.906, 9.486, 24.002], [1.123, 4.326, 20.566], [9.907, 9.488, 24.0], [8.088, 5.829, 16.952], [2.905, 0.452, 22.61], [8.156, 5.385, 24.428], [4.651, 5.384, 24.43], [6.409, 8.23, 22.425], [1.333, 0.755, 18.859], [9.905, 5.704, 22.608], [8.012, 0.731, 18.874], [4.649, 7.127, 20.627], [1.154, 5.384, 24.424], [2.905, 5.705, 22.608], [1.152, 2.945, 24.363], [6.405, 5.706, 22.615], [4.619, 4.349, 20.668], [2.899, 2.974, 22.413], [9.903, 4.234, 23.992], [4.634, 9.612, 20.573], [9.905, 8.225, 22.422], [8.147, 4.324, 20.505], [9.891, 3.14, 20.291], [2.901, 4.235, 23.994], [4.654, 1.57, 22.901], [8.075, 1.82, 20.696], [2.901, 4.678, 18.824], [6.407, 9.488, 24.006], [4.605, 1.818, 20.816], [1.154, 1.57, 22.894], [6.513, 8.536, 20.204], [1.158, 8.196, 24.372], [8.154, 2.946, 24.367], [9.9, 2.976, 22.41], [1.06, 5.724, 19.042], [4.528, 5.765, 19.157], [9.899, 8.37, 20.35], [8.32, 9.621, 20.244], [6.403, 2.979, 22.415], [6.405, 0.455, 22.616], [8.157, 8.197, 24.38], [9.915, 4.507, 18.761], [2.664, 7.259, 18.684], [6.403, 4.235, 23.999], [6.374, 3.308, 20.323], [2.867, 8.519, 20.271], [8.141, 7.088, 20.775], [8.16, 0.139, 24.427], [8.263, 5.768, 19.025], [1.258, 1.806, 20.724], [4.738, 6.987, 17.456], [9.935, 7.079, 18.866], [9.175, 9.826, 17.598], [2.914, 8.228, 22.42], [1.212, 7.102, 20.777], [8.156, 6.824, 22.908], [5.794, 3.372, 10.848], [-0.488, 9.368, 14.379], [1.283, 8.68, 16.648], [3.156, 8.18, 16.875], [5.813, 3.011, 15.694], [5.695, 9.418, 14.483], [7.0, 4.937, 12.473], [2.16, 6.342, 12.231], [6.23, 1.944, 18.868], [7.515, 2.142, 15.426], [9.108, 0.859, 14.99], [7.995, 1.873, 17.112], [5.699, 5.557, 15.342], [3.352, 4.321, 15.354], [9.3, -0.061, 13.966], [6.528, 6.723, 16.626], [1.775, 5.458, 15.296], [8.524, 3.632, 14.78], [1.657, 7.31, 13.098], [3.124, 9.787, 18.486], [0.973, 6.83, 14.168], [3.07, 6.99, 15.484], [-0.097, 9.923, 16.246], [6.798, 8.24, 15.606], [6.478, 0.516, 14.832], [0.944, 0.813, 16.839]]}, "run_times": ["melt and quench of 2 cells with the learned potential PET-MAD, 64 runs (170 atoms): 2,229 to 7,857 s each on 4 vCPUs (AMD EPYC, Intel Xeon).", "r²SCAN relaxation, 128 runs (170 atoms): 117 to 1,176 s each on 16 vCPUs (AMD EPYC, Intel Xeon).", "HSE06 single point, 4 runs (170 atoms): 427 to 1,407 s each on 16 vCPUs (AMD EPYC, Intel Xeon)."]}